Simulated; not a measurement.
{"material": "Pnma Co₂Si(001) on R-3m KDyS₂(10-14)", "family": "metals on semiconductors and insulators", "design": {"substrate": "KDyS2", "film": "Co2Si", "fit": 1}, "method": "One abrupt interface between two stoichiometric slabs in vacuum, at 0 K, with the film strained to the substrate. Indices are on the axes of each space group's standard setting. Each crystal was relaxed beforehand in r²SCAN+rVV10 in VASP. The learned potential PET-MAD ranked its faces and endings, and with D3 chose the arrangement, and but for magnetic metals and some other magnets set the film's thinning and inner displacements and each slab's far face, which DFT holds as they are. r²SCAN+rVV10 in our DFT code (PAW, 480 eV, dipole correction) relaxed up to 6 Å on each side of the interface, and the same atoms of each slab alone, for up to three pairs of endings. The values are those of the pair with the highest work of separation less the cost of its two cuts, which is the potential's less what the bare slabs gain in DFT. Band edges are those of the unstrained bulk crystals in HSE06, plus any spin–orbit shift from r²SCAN in VASP, lined up by the atoms' potentials in each slab's middle, and followed to the interface along any field there.", "check_against_measurements": {"summary": "The barriers were compared with published measurements on 249 pairs, whatever face was measured and with a pair's two barriers related by its measured gap, and were 0.45 eV off for electrons and 0.53 for holes (root mean square), with the largest misses on wide gaps. Their differences between two substrates under one metal beat predicting none, though for electrons only narrowly without the gaps of over 5 eV, but those between two metals on one substrate didn't: they were 0.44 eV off against 0.38, though 70% of those measured at 0.2 eV or more had the right sign. The works were compared with those of 62 pairs, mostly from liquid drops on ceramics or glass and then raised by 28% (the median by which the solid metals' calculated surface energies exceed their liquids' measured surface tensions), and were 0.76 J/m² too high on average, most of all on nitrides, SiC and diamond, and their differences were worse than predicting none (1.04 against 0.54 J/m²). The dipole is unchecked. Where two metals' barriers were calculated to differ by 0.65 eV or more, the measured difference was typically a third of that, so a ranking of metals is the calculation's, and may not hold in real contacts. The 25 electron barriers that were calculated at 0.6 eV or less, with 1.5 eV or more for holes, were 0.5 eV too low on average. About a fifth of the library was added after this comparison: most of its magnets, ordered alloys and semimetals, every crystal of over 24 atoms, and those with Pr, Nd or a noble gas. Eleven electron barriers with those metals, seven of them Cr's, were then 0.77 eV off, or 0.43 without Cr on BN, which was 2.2 eV too low. Three more were stopped unfinished.", "properties": {"electron barrier": {"bar": "missed, with an error in a change of substrate of 0.63 eV, against a bar of 0.40 and 1.31 for predicting no change", "least_change_taken_as_resolved": "0.65 eV"}, "hole barrier": {"bar": "missed, with an error in a change of substrate of 0.80 eV, against a bar of 0.40 and 1.71 for predicting no change", "least_change_taken_as_resolved": "0.8 eV"}}, "failed": {"a barrier's change between two metals on one substrate": "an error of 0.44 eV, against a bar of 0.40 and 0.38 for predicting no change", "work of separation": "an error in a change of 1.04 J/m², against a bar of 0.45 and 0.54 for predicting no change"}}, "known_limit": "Against measurements of liquid metals on crystals with a gap, this method's works of separation did worse than predicting no change. They are those of ideal, clean faces, and can be many times the measured ones, above all on diamond, SiC and nitrides. Where our DFT code holds a lanthanide's 4f shell in the core, it uses pslibrary's PAW files with an added f projector. That projector was set by agreement with VASP, so a repeat in VASP isn't wholly independent.", "warnings": ["Co₂Si is taken to have no magnetic order, and so has no spin here, whether or not r²SCAN would give it a moment.", "The 4f electrons of Dy are held in the core, as for a trivalent atom, by pslibrary's PAW files with an added f projector that was set by agreement with VASP.", "Nothing tests how far the two crystals would react in time, or whether this interface could be grown. Other faces, endings or oxygen contents can give very different values."], "caution": "Some of these results are doubtful; see the notes after them.", "substrate": {"formula": "KDyS2", "space_group": "R-3m", "lattice_lengths_A": [4.018, 4.018, 21.822], "face": "(10-14)", "cells_in_the_ending": 1, "outer_planes_before_relaxing": "KDyS, S at 0.4 Å, KDyS at 3.1 Å", "on_the_relaxed_bare_face": "each element's outermost atom lies at a depth of 0.0 Å for K, 0.0 Å for S and 0.4 Å for Dy", "hse06_gap_eV": 3.16, "r2scan_rvv10_gap_without_spin_orbit_coupling_eV": 2.63, "spin_orbit_coupling_included": true, "bare_ionisation_energy_eV": 5.37, "bare_electron_affinity_eV": 2.21}, "film": {"formula": "Co2Si", "space_group": "Pnma", "lattice_lengths_A": [4.798, 3.659, 6.982], "face": "(001)", "cells_in_the_ending": 1, "outer_planes_before_relaxing": "CoSi, Co at 1.1 Å, Co at 1.5 Å, CoSi at 2.4 Å", "on_the_relaxed_bare_face": "each element's outermost atom lies at a depth of 0.0 Å for Co and 0.2 Å for Si", "note": "The lattice lengths are the unstrained crystal's, and the bare levels the strained film's.", "bare_work_function_eV": 4.77}, "fit": "6 cells of Co₂Si(001) on 3 of KDyS₂(10-14), with [100] along [3-2-1-1], in 104.0 Å² and 228 atoms; the film is strained by +0.9% and −2.1% in the plane and +0.6% along its normal", "values": {"electron_barrier_eV": 1.02, "hole_barrier_eV": 2.14, "work_of_separation_J_per_m2": 1.01, "shortest_distance_across_A": 2.27, "interface_dipole_eV": 1.53}, "standard_errors": {}, "definitions": {"electron_barrier_eV": "The substrate's conduction edge less the Fermi level.", "hole_barrier_eV": "The Fermi level less the substrate's valence edge.", "work_of_separation_J_per_m2": "The energy to part the interface into two relaxed slabs, with the film still strained.", "shortest_distance_across_A": "The shortest distance between an atom of the substrate and one of the film.", "interface_dipole_eV": "How far joining raises the film's levels against the substrate's, from where a common vacuum level puts them."}, "search": ["the learned potential PET-MAD, with D3's dispersion, relaxed 32 placings, and has a work of separation of 1.13 J/m² for this one", "KDyS₂ ends, before relaxing and in one cell of its face, in KDyS, S at 0.4 Å, KDyS at 3.1 Å", "Co₂Si ends, before relaxing and in one cell of its face, in CoSi, Co at 1.1 Å, Co at 1.5 Å, CoSi at 2.4 Å", "the potential has no spin, and was given Y in place of Dy"], "other_endings": [], "bonding": "shortest distance across 2.27 Å (Co–S, the film's atom first); contacts within 1.17 times their covalent radii and 0.7 Å of both atoms' shortest: Co–S 6.7 per nm² at 2.27–2.40 Å, Co–Dy 4.8 per nm² at 2.62–3.53 Å, Si–Dy 2.9 per nm² at 2.87–3.45 Å, Co–K 2.9 per nm² at 2.90–3.73 Å, Si–K 2.9 per nm² at 3.05–3.41 Å", "structure": {"cell_A": [[4.018, 8.628, 0.0], [-8.037, 8.628, 0.0], [0.0, 0.0, 46.08]], "symbols": "S K Dy S S K Dy S S K Dy S S K Dy S S K Dy S S K Dy S S K Dy S S K Dy S S K Dy S S K Dy S S K Dy S S K Dy S S K Dy S S K Dy S S K Dy S S K Dy S S K Dy S S K Dy S S K Dy S S K Dy S S K Dy S Co Si Co Co Si Co Co Si Co Co Si Co Co Si Co Co Si Co Co Si Co Co Si Co Co Si Co Co Si Co Co Si Co Co Si Co Co Si Co Co Si Co Co Si Co Co Si Co Co Si Co Co Si Co Co Si Co Co Si Co Co Si Co Co Si Co Co Si Co Co Si Co Co Si Co Co Si Co Co Si Co Co Si Co Co Si Co Co Si Co Co Si Co Co Si Co Co Si Co Co Si Co Co Si Co Co Si Co Co Si Co Co Si Co Co Si Co Co Si Co Co Si Co Co Si Co Co Si Co Co Si Co Co Si Co Co Si Co Co Si Co Co Si Co", "substrate_atoms": 84, "positions_from_the_learned_potential_A": [[-6.02, 8.45, 6.57], [-4.01, 14.6, 6.57], [-4.02, 10.19, 6.95], [-2.01, 12.11, 6.92], [-4.02, 10.31, 9.6], [-6.03, 7.85, 9.67], [-2.01, 12.23, 9.67], [-4.02, 14.08, 9.85], [-2.01, 12.21, 12.44], [-4.02, 9.77, 12.62], [-4.02, 14.08, 12.62], [-6.03, 7.33, 12.81], [-4.02, 14.08, 15.38], [-2.01, 11.64, 15.56], [-6.03, 7.33, 15.56], [-4.02, 9.2, 15.74], [-6.03, 7.33, 18.31], [-4.02, 13.51, 18.49], [-4.02, 9.2, 18.49], [-2.01, 11.07, 18.67], [-4.04, 9.17, 21.25], [-6.03, 6.74, 21.49], [-2.02, 11.02, 21.46], [-3.96, 12.93, 21.6], [-2.16, 10.89, 24.24], [-4.27, 8.65, 24.29], [-3.99, 13.05, 24.38], [-2.02, 14.92, 25.06], [2.01, 8.45, 6.57], [0.01, 5.97, 6.57], [-0.0, 1.56, 6.95], [-6.03, 12.11, 6.92], [0.0, 1.69, 9.6], [2.01, 7.85, 9.67], [-6.03, 12.23, 9.67], [-0.0, 5.45, 9.85], [-6.03, 12.21, 12.44], [0.0, 1.14, 12.62], [0.0, 5.46, 12.62], [2.01, 7.33, 12.81], [0.0, 5.45, 15.38], [-6.03, 11.64, 15.56], [2.01, 7.33, 15.56], [0.0, 0.57, 15.74], [2.01, 7.33, 18.31], [0.0, 4.88, 18.49], [0.0, 0.57, 18.49], [-6.03, 11.07, 18.67], [0.04, 0.57, 21.23], [2.02, 6.72, 21.27], [-6.02, 11.1, 21.45], [-0.02, 4.31, 21.61], [-5.94, 11.14, 24.31], [3.9, 8.65, 24.23], [0.16, 4.3, 24.41], [2.0, 6.2, 24.15], [-2.01, 8.45, 6.57], [-4.01, 5.97, 6.57], [-0.0, 10.19, 6.95], [-2.01, 3.48, 6.92], [0.0, 10.31, 9.6], [-2.01, 7.85, 9.67], [-2.01, 3.6, 9.67], [-4.02, 5.45, 9.85], [-2.01, 3.58, 12.44], [0.0, 9.77, 12.62], [-4.02, 5.46, 12.62], [-2.01, 7.33, 12.81], [-4.02, 5.45, 15.38], [-2.01, 3.01, 15.56], [-2.01, 7.33, 15.56], [-0.0, 9.2, 15.74], [-2.01, 7.33, 18.31], [-4.02, 4.88, 18.49], [-0.0, 9.2, 18.49], [-2.01, 2.44, 18.67], [-0.02, 9.16, 21.23], [-2.03, 6.72, 21.43], [-1.99, 2.42, 21.41], [-0.02, 12.92, 21.8], [-1.9, 2.31, 24.06], [-0.22, 8.48, 24.29], [0.04, 12.44, 24.52], [-2.29, 5.8, 25.42], [0.0, 2.07, 39.51], [0.99, 4.17, 39.36], [1.83, 10.32, 38.58], [-1.16, 3.88, 38.24], [0.06, 2.16, 37.32], [1.08, 4.38, 37.05], [-1.9, 2.25, 36.21], [-0.86, 4.5, 35.92], [0.36, 2.79, 35.1], [1.37, 4.94, 34.68], [-1.85, 2.37, 33.9], [-0.89, 4.42, 33.61], [0.07, 2.22, 32.7], [1.04, 4.26, 32.41], [1.84, 10.32, 31.63], [-1.18, 3.84, 31.22], [0.04, 2.14, 30.38], [1.08, 4.38, 30.13], [-1.9, 2.25, 29.22], [-0.88, 4.46, 29.03], [0.31, 2.77, 28.02], [1.31, 4.91, 27.75], [-1.76, 2.44, 26.93], [-0.87, 4.6, 26.79], [2.01, 6.39, 39.51], [3.0, 8.48, 39.36], [-0.18, 6.01, 38.58], [0.85, 8.19, 38.24], [2.07, 6.47, 37.32], [3.09, 8.69, 37.05], [0.11, 6.56, 36.21], [1.15, 8.82, 35.92], [2.37, 7.1, 35.1], [3.38, 9.26, 34.68], [0.16, 6.68, 33.9], [1.12, 8.73, 33.61], [2.08, 6.53, 32.7], [3.05, 8.58, 32.41], [-0.18, 6.0, 31.64], [0.83, 8.15, 31.23], [2.04, 6.44, 30.4], [3.11, 8.7, 30.12], [0.09, 6.56, 29.25], [1.14, 8.78, 29.06], [2.39, 7.07, 28.13], [3.45, 9.2, 27.7], [0.32, 6.79, 27.03], [1.27, 8.88, 26.89], [-1.34, 7.83, 39.51], [-0.35, 9.92, 39.36], [-3.52, 7.45, 38.58], [-2.5, 9.63, 38.24], [-1.28, 7.91, 37.32], [-0.26, 10.13, 37.05], [-3.24, 8.0, 36.21], [-2.2, 10.26, 35.92], [-0.98, 8.54, 35.1], [0.03, 10.7, 34.68], [-3.19, 8.12, 33.9], [-2.23, 10.17, 33.61], [-1.27, 7.97, 32.7], [-0.3, 10.02, 32.41], [-3.51, 7.45, 31.64], [-2.51, 9.61, 31.2], [-1.29, 7.89, 30.39], [-0.28, 10.14, 30.1], [-3.22, 8.03, 29.26], [-2.19, 10.28, 28.86], [-0.96, 8.55, 28.03], [0.06, 10.71, 27.68], [-3.08, 8.4, 27.08], [-2.17, 10.4, 26.52], [0.67, 12.14, 39.51], [-2.36, 5.61, 39.36], [-1.51, 11.76, 38.58], [-4.51, 5.31, 38.24], [-3.29, 3.6, 37.32], [-2.27, 5.81, 37.05], [-1.23, 12.31, 36.21], [-4.21, 5.94, 35.92], [-2.99, 4.23, 35.1], [-1.98, 6.38, 34.68], [-1.18, 12.44, 33.9], [-4.23, 5.85, 33.61], [-3.28, 3.65, 32.7], [-2.31, 5.7, 32.41], [-1.51, 11.76, 31.65], [-4.51, 5.29, 31.21], [-3.29, 3.57, 30.39], [-2.27, 5.84, 30.09], [-1.22, 12.33, 29.31], [-4.19, 5.96, 28.9], [-3.01, 4.21, 28.07], [-2.1, 6.45, 27.6], [-1.22, 12.5, 27.12], [-4.33, 5.86, 26.53], [-4.69, 9.26, 39.51], [-3.7, 11.36, 39.36], [-6.87, 8.89, 38.58], [-5.85, 11.07, 38.24], [-4.63, 9.35, 37.32], [-3.61, 11.57, 37.05], [-6.59, 9.44, 36.21], [-5.55, 11.69, 35.92], [-4.33, 9.98, 35.1], [-3.32, 12.13, 34.68], [-6.54, 9.56, 33.9], [-5.57, 11.61, 33.61], [-4.62, 9.41, 32.7], [-3.65, 11.45, 32.41], [-6.86, 8.89, 31.64], [-5.86, 11.04, 31.2], [-4.63, 9.33, 30.4], [-3.61, 11.56, 30.11], [-6.56, 9.47, 29.27], [-5.57, 11.71, 28.91], [-4.35, 10.0, 28.06], [-3.39, 12.16, 27.73], [-6.49, 9.6, 27.03], [-5.55, 11.66, 26.57], [-2.68, 13.58, 39.51], [-5.71, 7.05, 39.36], [-4.86, 13.2, 38.58], [-3.84, 15.38, 38.24], [-2.62, 13.66, 37.32], [-5.62, 7.25, 37.05], [-4.58, 13.75, 36.21], [-3.54, 16.01, 35.92], [-2.32, 14.29, 35.1], [-5.33, 7.82, 34.68], [-4.53, 13.87, 33.9], [-3.57, 15.92, 33.61], [-2.61, 13.72, 32.7], [-5.66, 7.14, 32.41], [-4.85, 13.2, 31.65], [-3.85, 15.36, 31.21], [-2.63, 13.63, 30.43], [-5.59, 7.27, 30.11], [-4.56, 13.76, 29.3], [-3.51, 16.03, 28.94], [-2.31, 14.27, 28.16], [-5.27, 7.8, 27.71], [-4.62, 13.92, 27.07], [-3.43, 15.83, 26.65]], "relaxed_positions_A": [[-6.02, 8.45, 6.57], [-4.01, 14.6, 6.57], [-4.02, 10.19, 6.95], [-2.01, 12.11, 6.92], [-4.02, 10.31, 9.6], [-6.03, 7.85, 9.67], [-2.01, 12.23, 9.67], [-4.02, 14.08, 9.85], [-2.01, 12.21, 12.44], [-4.02, 9.77, 12.62], [-4.02, 14.08, 12.62], [-6.03, 7.33, 12.81], [-4.02, 14.08, 15.38], [-2.01, 11.64, 15.56], [-6.03, 7.33, 15.56], [-4.02, 9.2, 15.74], [-6.03, 7.33, 18.31], [-4.02, 13.51, 18.49], [-4.02, 9.2, 18.49], [-2.01, 11.07, 18.67], [-4.03, 9.16, 21.23], [-6.03, 6.72, 21.5], [-2.01, 11.03, 21.45], [-3.96, 12.92, 21.61], [-2.13, 10.82, 24.17], [-4.24, 8.57, 24.25], [-3.95, 12.95, 24.41], [-2.03, 14.89, 25.08], [2.01, 8.45, 6.57], [0.01, 5.97, 6.57], [0.0, 1.56, 6.95], [-6.03, 12.11, 6.92], [0.0, 1.69, 9.6], [2.01, 7.85, 9.67], [-6.03, 12.23, 9.67], [-0.0, 5.45, 9.85], [-6.03, 12.21, 12.44], [0.0, 1.14, 12.62], [0.0, 5.46, 12.62], [2.01, 7.33, 12.81], [0.0, 5.45, 15.38], [-6.03, 11.64, 15.56], [2.01, 7.33, 15.56], [0.0, 0.57, 15.74], [2.01, 7.33, 18.31], [0.0, 4.88, 18.49], [0.0, 0.57, 18.49], [-6.03, 11.07, 18.67], [0.05, 0.57, 21.21], [2.03, 6.72, 21.29], [-6.01, 11.1, 21.44], [-0.01, 4.3, 21.63], [-5.93, 11.07, 24.27], [3.92, 8.58, 24.2], [0.2, 4.23, 24.44], [2.02, 6.13, 24.16], [-2.01, 8.45, 6.57], [-4.01, 5.97, 6.57], [0.0, 10.19, 6.95], [-2.01, 3.48, 6.92], [0.0, 10.31, 9.6], [-2.01, 7.85, 9.67], [-2.01, 3.6, 9.67], [-4.02, 5.45, 9.85], [-2.01, 3.58, 12.44], [0.0, 9.77, 12.62], [-4.02, 5.46, 12.62], [-2.01, 7.33, 12.81], [-4.02, 5.45, 15.38], [-2.01, 3.01, 15.56], [-2.01, 7.33, 15.56], [0.0, 9.2, 15.74], [-2.01, 7.33, 18.31], [-4.02, 4.88, 18.49], [0.0, 9.2, 18.49], [-2.01, 2.44, 18.67], [-0.0, 9.16, 21.21], [-2.02, 6.71, 21.43], [-1.99, 2.43, 21.4], [-0.01, 12.91, 21.85], [-1.87, 2.25, 24.03], [-0.18, 8.43, 24.24], [0.07, 12.34, 24.59], [-2.33, 5.78, 25.44], [-0.0, 2.1, 39.57], [0.98, 4.19, 39.42], [1.83, 10.34, 38.64], [-1.16, 3.9, 38.29], [0.05, 2.18, 37.37], [1.07, 4.4, 37.11], [-1.9, 2.27, 36.26], [-0.86, 4.52, 35.98], [0.36, 2.81, 35.15], [1.36, 4.97, 34.73], [-1.86, 2.39, 33.96], [-0.89, 4.44, 33.67], [0.07, 2.24, 32.76], [1.04, 4.29, 32.47], [1.84, 10.35, 31.67], [-1.17, 3.88, 31.26], [0.04, 2.16, 30.41], [1.07, 4.4, 30.17], [-1.91, 2.26, 29.25], [-0.89, 4.48, 29.02], [0.3, 2.76, 28.01], [1.28, 4.91, 27.78], [-1.78, 2.41, 26.94], [-0.93, 4.59, 26.78], [2.01, 6.41, 39.57], [2.99, 8.5, 39.42], [-0.18, 6.03, 38.64], [0.85, 8.21, 38.29], [2.06, 6.49, 37.37], [3.08, 8.71, 37.11], [0.11, 6.58, 36.26], [1.14, 8.84, 35.98], [2.37, 7.12, 35.15], [3.37, 9.28, 34.73], [0.15, 6.7, 33.96], [1.12, 8.75, 33.67], [2.08, 6.55, 32.76], [3.05, 8.6, 32.47], [-0.17, 6.04, 31.68], [0.83, 8.19, 31.26], [2.04, 6.46, 30.44], [3.1, 8.71, 30.16], [0.1, 6.57, 29.27], [1.14, 8.8, 29.05], [2.36, 7.07, 28.12], [3.42, 9.21, 27.76], [0.28, 6.77, 27.02], [1.24, 8.84, 26.87], [-1.34, 7.85, 39.57], [-0.36, 9.94, 39.42], [-3.53, 7.47, 38.64], [-2.5, 9.65, 38.29], [-1.29, 7.93, 37.37], [-0.27, 10.15, 37.11], [-3.24, 8.02, 36.26], [-2.2, 10.28, 35.98], [-0.98, 8.56, 35.15], [0.03, 10.72, 34.73], [-3.2, 8.14, 33.96], [-2.23, 10.19, 33.67], [-1.27, 7.99, 32.76], [-0.3, 10.04, 32.47], [-3.51, 7.48, 31.68], [-2.49, 9.64, 31.23], [-1.29, 7.9, 30.43], [-0.28, 10.16, 30.14], [-3.2, 8.06, 29.29], [-2.17, 10.32, 28.81], [-0.96, 8.53, 28.03], [0.06, 10.71, 27.72], [-3.11, 8.43, 27.09], [-2.38, 10.5, 26.47], [0.67, 12.16, 39.57], [-2.36, 5.63, 39.42], [-1.52, 11.78, 38.64], [-4.51, 5.33, 38.29], [-3.29, 3.62, 37.37], [-2.28, 5.83, 37.11], [-1.23, 12.33, 36.26], [-4.21, 5.96, 35.98], [-2.99, 4.25, 35.15], [-1.98, 6.4, 34.73], [-1.19, 12.46, 33.96], [-4.24, 5.88, 33.67], [-3.28, 3.68, 32.76], [-2.31, 5.72, 32.47], [-1.5, 11.79, 31.69], [-4.5, 5.33, 31.24], [-3.3, 3.58, 30.43], [-2.27, 5.84, 30.13], [-1.22, 12.35, 29.34], [-4.19, 5.98, 28.91], [-3.03, 4.21, 28.1], [-2.14, 6.46, 27.61], [-1.26, 12.48, 27.13], [-4.34, 5.84, 26.56], [-4.69, 9.29, 39.57], [-3.7, 11.38, 39.42], [-6.88, 8.91, 38.64], [-5.85, 11.09, 38.29], [-4.63, 9.37, 37.37], [-3.61, 11.59, 37.11], [-6.59, 9.46, 36.26], [-5.55, 11.71, 35.98], [-4.33, 10.0, 35.15], [-3.32, 12.16, 34.73], [-6.54, 9.58, 33.96], [-5.58, 11.63, 33.67], [-4.62, 9.43, 32.76], [-3.65, 11.48, 32.47], [-6.86, 8.92, 31.68], [-5.85, 11.08, 31.24], [-4.64, 9.33, 30.44], [-3.62, 11.56, 30.14], [-6.57, 9.49, 29.3], [-5.57, 11.75, 28.9], [-4.38, 10.0, 28.12], [-3.39, 12.2, 27.81], [-6.52, 9.57, 27.04], [-5.46, 11.59, 26.57], [-2.68, 13.6, 39.57], [-5.71, 7.07, 39.42], [-4.87, 13.22, 38.64], [-3.84, 15.4, 38.29], [-2.63, 13.68, 37.37], [-5.62, 7.27, 37.11], [-4.58, 13.77, 36.26], [-3.54, 16.03, 35.98], [-2.32, 14.31, 35.15], [-5.33, 7.84, 34.73], [-4.54, 13.89, 33.96], [-3.57, 15.94, 33.67], [-2.61, 13.74, 32.76], [-5.66, 7.16, 32.47], [-4.85, 13.23, 31.69], [-3.84, 15.39, 31.25], [-2.64, 13.64, 30.47], [-5.6, 7.27, 30.16], [-4.58, 13.79, 29.33], [-3.52, 16.06, 28.95], [-2.33, 14.28, 28.19], [-5.28, 7.82, 27.76], [-4.66, 13.91, 27.06], [-3.45, 15.82, 26.66]], "largest_force_eV_per_A": 0.042}, "notes_on_the_results": {"warnings": ["The crystals have begun to react or mix, and the values include that. These atoms have lost at least half of their shortest bonds to their own crystal, and are bonded to the other: 1 S of KDyS₂ (from K to Co).", "Co₂Si relaxed to a volume 6% under that of the measured structure from which it started."]}, "run_times": ["structure search with the learned potential PET-MAD and D3 (228 atoms): 384 s on 16 vCPUs (Intel Xeon).", "r²SCAN+rVV10 potentials and edges of a bulk crystal in our DFT code (4 atoms): 7 s on 16 vCPUs (AMD EPYC).", "HSE06 band edges of a bulk crystal in our DFT code (4 atoms): 57 s on 16 vCPUs (AMD EPYC).", "r²SCAN+rVV10 relaxation of a slab in our DFT code, 3 runs (84 to 228 atoms): 151 to 1,845 s each on 16 vCPUs (Intel Xeon).", "r²SCAN+rVV10 single point of a slab in our DFT code (228 atoms): 569 s on 60 vCPUs (Intel Xeon).", "r²SCAN+rVV10 single point of a slab in our DFT code, 2 runs (84 to 144 atoms): 264 to 550 s each on 16 vCPUs (Intel Xeon)."]}